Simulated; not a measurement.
{"formula": "TiB", "space_group": "Pnma", "property": "relaxed structure and ground state", "method": {"name": "PBEsol", "program": "VASP 6.6.1", "in_general": "The crystal is relaxed with density functional theory in VASP, a plane-wave PAW code, using PBEsol, a GGA functional, with spin. DFT starts from a learned potential's guess (PET-MAD or PET-OMat) where that lies near the starting structure, and from the starting structure too where the guess goes far. A few collinear magnetic orders are tried wherever a moment survives, and the relaxation keeps the starting symmetry unless such an order lowers it. All this is at 0 K, for perfectly ordered crystals, without zero-point energy, spin–orbit coupling, a Hubbard U or long-range dispersion forces. VASP gives the energies, forces and stresses, and our own optimiser moves the atoms and the cell, with the stress corrected for the finite cutoff."}, "values": {"volume_Å3_per_atom": 10.39, "density_g_per_cm3": 4.69, "formation_energy_eV_per_atom": -0.884, "band_gap_eV": 0.0, "magnetic_order": "none"}, "structure": {"cell": {"a": 6.057, "b": 3.033, "c": 4.526}, "sites": [["Ti", "4c", 0.1773, 0.25, 0.122], ["B", "4c", 0.0301, 0.25, 0.6]], "relaxed_in": "PBEsol", "starting_structure": "a measured one from the Crystallography Open Database", "before_relaxation": {"space_group": "Pnma", "cell": {"a": 6.12, "b": 3.06, "c": 4.56}, "sites": [["Ti", "4c", 0.177, 0.25, 0.123], ["B", "4c", 0.029, 0.25, 0.603]]}}, "measured": ["Measured at an unlisted temperature: a = 6.120 Å, b = 3.060 Å and c = 4.560 Å (Wyckoff, Crystal Structures, volume 1, 1963; COD 9008946). The relaxed volume is 2.6% smaller. In the measured cell, the relaxed fractional coordinates put every atom within 0.02 Å of its measured place."], "notes_on_the_results": {"notes": ["Relaxed TiB: space group Pnma, 8 atoms in the primitive cell, 10.39 Å³ per atom, 4.69 g/cm³", "Neighbours: Ti has 7 B at 2.33 to 2.53 Å and 10 Ti at 2.85 to 3.24 Å. B has 2 B at 1.80 Å (114° apart) and 7 Ti at 2.33 to 2.53 Å.", "Formation energy: −0.884 eV per atom, from ω-Ti (space group P6/mmm; PBEsol puts this form 14 meV per atom lower than hcp Ti) and α-rhombohedral B (space group R-3m).", "Magnetism: no moments. No lower state came from starting with parallel spins.", "Band gap (PBEsol): none, so it is a metal. The density of states at the Fermi level, averaged over about 0.1 eV, is 0.48 per eV per atom."]}, "run_times": {"this_calculation": ["VASP, PBEsol single point, 4 runs (8 atoms): from 20 s (540 k-points) to 31 s (280 k-points, spin-polarised, light settings) on 16 vCPUs, summing to 97 s.", "The learned potential PET-OMat, finite-difference Hessian to precondition DFT's relaxation (8 atoms): 9 s on 4 vCPUs (Intel Xeon).", "VASP, PBEsol relaxation (8 atoms, 240 k-points, 3 steps): 32 s on 16 vCPUs (AMD EPYC).", "VASP, PBEsol single point with band energies (8 atoms, 540 k-points, bands at 212 k-points): 69 s on 16 vCPUs (AMD EPYC).", "Together these used 53 vCPU-minutes."]}}